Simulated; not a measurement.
{"formula": "Tm2MgSe4", "space_group": "Fd-3m", "property": "effective masses", "method": {"name": "r²SCAN+rVV10 without spin–orbit coupling or phonons, as the bare bands' conductivity masses, averaged over each edge's carriers at 300 K", "program": "Our DFT code and BoltzTraP2 26.3.1", "known_error": "We have no test with 4f electrons in the core, and in our tests against HSE06 with spin–orbit coupling, r²SCAN's mean masses were 8% off for the electrons of 12 semiconductors and 13% off for the holes of nine, which were mostly too light."}, "notes": ["The distance to the next band is the least at one k-point, among the states within 0.1 eV of the edge.", "Real 4f levels, which are left out, can lie within the gap, and then take the place of a band edge.", "Spin–orbit coupling splits a degenerate valence top, and in our tests on nine cubic crystals made the holes' density-of-states mass 1.8 times lighter.", "The remaining notes are on the crystal's structure and ground state.", "Tm is calculated as trivalent, with its 4f electrons held in the core, so their moment and levels are left out. Its PAW file is pslibrary's, regenerated with an added f projector that was set by agreement with VASP.", "Tm's empty 4f level may really lie below the conduction band, and narrow the gap.", "The gap in r²SCAN+rVV10 is typically 20 to 30% too narrow, by our tests."], "caution": "The crystal's structure or ground state is in some doubt; see the notes after the results.", "structure": {"origin_choice": 2, "cell": {"a": 11.449}, "sites": [["Tm", "16c", 0, 0, 0], ["Mg", "8b", 0.375, 0.375, 0.375], ["Se", "32e", 0.2449, 0.2449, 0.2449]], "relaxed_in": "r²SCAN+rVV10", "starting_structure": "a calculated one from the Materials Project"}, "values": {"electron_mass_mₑ": 0.4, "electron_density_of_states_mass_mₑ": 0.38, "effective_density_of_conduction_states_at_300_K_per_cm3": 6e+18, "conduction_bottom_at": "Γ", "distance_to_the_next_conduction_band_eV": 0.51, "hole_mass_mₑ": 0.94, "hole_density_of_states_mass_mₑ": 2.2, "effective_density_of_valence_states_at_300_K_per_cm3": 8.2e+19, "valence_top_at": "Γ", "distance_to_the_next_valence_band_eV": 0.0}, "ground_state": {"method": "r²SCAN+rVV10", "program": "our DFT code", "energy_above_hull_meV_per_atom": 1, "magnetic_order_without_4f_moments": "none"}, "notes_on_the_results": {"notes": ["Three bands meet at the valence top.", "The remaining notes are on the crystal's structure and ground state.", "Learned potentials relaxed some other structures of this formula and put them higher, and DFT didn't calculate them, so one may still be lower."]}, "run_times": {"this_property": ["Our DFT code, r²SCAN+rVV10 single point with band energies (14 atoms, 3×3×3 k-mesh, bands at 10 k-points): 14 s on 4 vCPUs (AMD EPYC).", "Our DFT code, r²SCAN+rVV10 single point with band energies, 5 runs (14 atoms, 3×3×3 k-mesh): from 11 s (bands at 67 k-points) to 30 s (bands at 320 k-points) on 16 vCPUs (AMD EPYC), summing to 98 s.", "BoltzTraP2, band interpolation and Boltzmann transport (14 atoms, 4 bands, 185 irreducible k-points): 5 s on 4 vCPUs (AMD EPYC).", "Together these used 27 vCPU-minutes."]}}